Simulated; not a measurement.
{"formula": "Pd2PtSn4", "space_group": "C2/m", "property": "Mössbauer parameters", "of": {"nucleus": "119Sn"}, "method": {"name": "r²SCAN", "program": "dft", "known_error": "In our tests its isomer shifts missed 27 measured ones by 0.12 mm/s on average, and its splittings were typically a quarter off, and too large for tin(II)."}, "notes": ["The parameters are for atoms at rest. Velocities are for the γ ray of 23.87 keV. The splitting has the sign of eQVzz, for the excited level's tabulated quadrupole moment Q of −132 mb (Stone, IAEA, INDC(NDS)-0833, 2021). A site's number counts its element's sites in the structure's order.", "The isomer shift is against CaSnO₃ or SnO₂, from the density at the nucleus by a straight line that is fitted to the measured shifts of 27 sites. How well it ranks similar crystals hasn't been tested.", "Spin–orbit coupling is left out, which can move the gradients at and beside Pt and Sn. In our tests it moved some heavy elements' by next to nothing, and Bi's in Bi₂Se₃ by over half."], "caution": "The crystal's structure or ground state is in some doubt; see the notes after the results.", "values": {"sites": {"Sn1": {"isomer_shift_mm_per_s": 2.06, "quadrupole_splitting_mm_per_s": -1.26, "Vzz_1e21_V_per_m2": 14.9, "asymmetry": 0.37, "Vzz_axis": "along b"}, "Sn2": {"isomer_shift_mm_per_s": 2.12, "quadrupole_splitting_mm_per_s": -1.1, "Vzz_1e21_V_per_m2": 12.3, "asymmetry": 0.71, "Vzz_axis": "at 79° to its shortest bond (to Pt)"}}, "mean_isomer_shift_mm_per_s": 2.09}, "structure": {"cell": {"a": 13.185, "b": 3.81, "c": 6.673, "beta": 117.29}, "sites": [["Pd", "4i", 0.2531, 0, 0.2954], ["Pt", "2a", 0, 0, 0], ["Sn", "4i", 0.0979, 0, 0.4569], ["Sn", "4i", 0.3639, 0, 0.038]], "relaxed_in": "r²SCAN", "starting_structure": "a calculated one from the Alexandria database"}, "ground_state": {"method": "r²SCAN", "program": "dft", "energy_above_hull_meV_per_atom": 52, "magnetic_order": "none"}, "notes_on_the_results": {"notes": ["By Löwdin's projections, Sn1's valence shell holds 1.49 s and 2.57 p electrons, of which the p orbital along the axis of Vzz holds 0.75 electrons, and the two across it 0.91 each on average; Sn2's valence shell holds 1.53 s and 2.46 p electrons, of which the p orbital along the axis of Vzz holds 0.75 electrons, and the two across it 0.86 each on average. These counts move charge from anions to cations, so they compare only between sites with like neighbours, and to about 0.03 electron. In our tests an imbalance of under 0.2 electron followed the gradient poorly. In a few test crystals an s electron was worth about +3.6 mm/s of shift, and a p electron −0.4.", "The remaining notes are on the crystal's structure and ground state.", "Another structure of this formula, one from Alexandria in space group R-3m, lies 28 meV per atom below the crystal."]}, "run_times": {"this_property": ["r²SCAN single point with electric field gradients, 2 runs (7 atoms): 9 s (1,296 k-points) and 26 s (2,916 k-points) on 16 vCPUs (AMD EPYC).", "r²SCAN single point (7 atoms, 648 k-points): 14 s on 16 vCPUs (AMD EPYC).", "Together these used 13 vCPU-minutes."]}}